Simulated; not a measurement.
{"material": "amorphous SiO₂/largely crystalline HfO₂ with an oxide layer of 75% V and 25% Ge", "family": "dipole layers between amorphous silica and largely crystalline hafnia", "design": {"dopant": "Ge", "codopant": "V", "share": 75}, "added_cations_1e14_per_cm2": {"Ge": 1.81, "V": 5.44}, "method": "Learned potentials made this structure. NEP89 quenched the two films, and PET-MAD relaxed them, and then, with every mass set to 25 u, melted the middle of the stack at 5000 K, held it at 3200 K for 4.5 ps, cooled it to 1400 K in 9 ps and then to 100 K, and relaxed it. r²SCAN at 500 eV (PAW, Γ point, dipole correction) then relaxed it for up to 12 steps, towards 0.12 eV/Å. Atoms tagged 0 stayed where the potentials put them, and those tagged 2 moved as one body. The undoped stacks' and crystalline oxides' values were calculated beforehand in the DFT code, with the same PAW files. A threshold shift is the vacuum step of a blank, which is the same stack with a layer of HfO₂, less this stack's.", "check_against_measurements": "This method missed its check: for six elements, differences between mean shifts were 0.32 V off, where 0.25 was allowed and predicting no change gives 0.44. That supports a large change's direction, and not its size. The other quantities are unchecked. No measured shift was compared for Ge. No measured shift was compared for V.", "limits": "There is no silicon channel, gate metal or fixed charge, and the layer was put at the interface by hand. The potentials have no explicit long-range electrostatics. PET-MAD's energies favour large dipoles more than r²SCAN's do, so it probably exaggerates differences between layers. The slab's free faces can set its gap. The melt's height is fixed by an assumed volume for each oxide, which the added thickness mostly repeats.", "note": "This is one small glass. Its step scatters from glass to glass by 0.6 to 1.2 V, depending on the layer, so only the mean of many is a prediction. A state's shares are as the DFT code divides it among the atoms, and another division would give other shares.", "zero_of_the_shifts": "The blank only adds HfO₂ to HfO₂, which should shift nothing, yet its vacuum step lies 0.26 ± 0.05 V from that of the stack with no layer, for an unknown cause. So the zero of these shifts is unsure by about that much, and those from the blank were mostly more negative than the measured ones.", "threshold_shift_of_all_cells_V": {"mean": -0.283, "standard_error": 0.065, "cells": 126, "mean_from_the_stack_with_no_layer": -0.012}, "r2SCAN": {"vacuum_step_hafnia_less_silica_eV": -1.871, "slab_gap_eV": 2.078, "highest_filled_state_shares": {"O": 0.94, "Si": 0.0, "Hf": 0.03, "Ge": 0.01, "V": 0.02}, "lowest_empty_state_shares": {"O": 0.23, "Si": 0.0, "Hf": 0.03, "Ge": 0.0, "V": 0.73}, "threshold_shift_V": -0.057, "largest_force_left_eV_per_angstrom": 0.112, "dopants": {"Ge": {"effective_coordination_number": 3.92, "oxygen_bond_angstrom": 1.754, "share_of_its_oxygens_on_Si": 0.0, "share_of_its_oxygens_on_Hf": 0.62}, "V": {"effective_coordination_number": 3.7, "oxygen_bond_angstrom": 1.711, "share_of_its_oxygens_on_Si": 0.08, "share_of_its_oxygens_on_Hf": 0.67}}, "Si_O_Si_bridges": 46, "oxygens_on_one_Si": 4, "O_O_bonds": 0}, "structure_from_the_learned_potentials": {"cell_angstrom": [10.5, 10.5, 30.0], "elements": "O O O O Si O O Si Si Si O O Si O O O O Si Si O O O O O Si Si O Si O O O O O Si Si Si O Si Si Si Si O O O O O O Si O O O O O O O O O O Si Si Si O O Si O O Si O O O Si O O O O O Hf O O Hf O O O O Hf O O O O O O O Hf O Hf O Hf O O Hf O O Hf Hf Hf Hf O Hf Hf O O Hf O O Hf O O O O O O Hf Hf O Hf O O O O O Hf Hf Hf O O Hf O Hf O O Hf O O O O O O Ge V O O O O V O V O Ge V O V O O O O O O O V O O", "tags": "101101000001100010010001011001010111111110001101100101011110111010010001211112222122122111112211122211121112211212122121211121121212222212211222111111111111111111111111111", "positions_angstrom": [[2.033, 5.708, 10.717], [8.428, 9.501, 7.54], [1.223, 2.665, 9.711], [3.491, 6.524, 12.714], [6.46, 1.243, 6.064], [6.807, 6.696, 11.745], [7.334, 5.438, 5.78], [0.918, 10.482, 6.578], [5.293, 10.36, 8.308], [8.407, 6.592, 6.239], [3.147, 2.494, 6.147], [8.008, 3.719, 10.876], [6.417, 8.054, 11.046], [2.041, 4.934, 6.117], [6.105, 4.55, 8.03], [6.341, 0.931, 7.656], [5.048, 0.091, 9.883], [0.314, 2.493, 8.39], [7.405, 8.448, 8.235], [1.664, 10.21, 10.349], [0.814, 1.424, 7.3], [8.409, 8.034, 5.408], [5.873, 8.886, 7.847], [4.555, 5.296, 10.193], [0.693, 5.272, 6.984], [4.796, 9.675, 11.192], [6.036, 2.443, 12.27], [3.574, 0.929, 6.192], [9.287, 2.164, 8.784], [5.567, 2.88, 9.826], [3.861, 0.274, 7.667], [3.575, 10.163, 12.093], [2.281, 0.068, 5.68], [0.607, 9.393, 9.405], [3.479, 5.45, 11.437], [9.29, 4.613, 11.416], [4.562, 2.889, 14.445], [0.815, 6.309, 9.81], [9.065, 1.062, 10.002], [7.249, 5.89, 13.074], [2.032, 0.138, 11.888], [7.872, 6.982, 7.731], [10.147, 10.115, 5.629], [5.003, 0.852, 5.394], [6.22, 9.404, 11.995], [0.592, 7.9, 10.003], [0.218, 3.897, 7.649], [6.802, 2.586, 10.849], [1.974, 1.798, 12.033], [9.927, 5.966, 6.214], [1.153, 6.205, 8.212], [8.017, 8.913, 16.049], [7.592, 0.254, 5.403], [6.309, 10.062, 18.514], [3.555, 4.084, 8.157], [7.518, 1.185, 10.426], [4.818, 8.126, 10.583], [6.132, 4.76, 13.332], [0.739, 2.486, 11.258], [6.264, 4.364, 6.398], [5.103, 3.52, 13.07], [9.663, 10.112, 9.625], [9.909, 5.578, 10.247], [4.898, 4.13, 9.071], [9.968, 1.481, 11.281], [6.743, 2.852, 5.949], [3.355, 4.049, 6.532], [0.125, 3.813, 11.921], [0.94, 9.397, 7.782], [4.732, 4.597, 5.843], [8.635, 9.6, 5.931], [7.452, 8.374, 9.846], [4.605, 9.514, 22.791], [4.418, 8.052, 17.964], [0.857, 8.101, 20.142], [8.644, 9.264, 18.85], [5.084, 2.634, 16.312], [7.374, 0.768, 24.551], [2.076, 9.512, 22.585], [0.834, 2.515, 24.173], [7.374, 7.77, 24.562], [8.441, 7.716, 20.913], [7.374, 4.263, 24.557], [4.931, 4.268, 24.599], [3.667, 9.558, 16.508], [4.931, 7.762, 24.602], [4.61, 2.517, 22.786], [3.032, 10.009, 18.613], [3.033, 2.409, 19.305], [8.442, 4.31, 21.0], [5.881, 4.119, 20.676], [0.154, 5.745, 19.867], [6.079, 2.515, 24.18], [9.853, 9.514, 22.794], [4.286, 4.177, 19.296], [10.267, 7.544, 17.296], [7.233, 2.506, 20.473], [4.932, 0.767, 24.602], [7.325, 6.023, 22.602], [6.078, 9.514, 24.183], [3.073, 4.374, 20.966], [8.396, 5.842, 18.875], [7.302, 9.665, 20.465], [0.829, 6.015, 24.176], [4.582, 0.887, 19.127], [2.125, 9.633, 20.387], [10.153, 7.698, 14.551], [3.491, 7.765, 23.071], [6.074, 6.016, 24.183], [0.93, 0.793, 20.432], [3.417, 0.648, 20.98], [8.738, 7.766, 23.084], [2.843, 7.968, 15.247], [7.324, 9.516, 22.598], [7.141, 5.829, 20.482], [4.608, 6.017, 22.783], [10.186, 4.269, 24.604], [5.395, 9.005, 15.655], [2.127, 7.768, 24.549], [6.961, 2.891, 15.736], [9.854, 6.018, 22.79], [9.732, 4.193, 18.764], [9.669, 7.455, 19.203], [8.444, 0.734, 20.998], [3.494, 4.266, 23.068], [3.327, 7.811, 20.817], [2.681, 0.145, 15.311], [2.081, 2.517, 22.585], [5.593, 5.829, 19.021], [2.128, 4.262, 24.542], [1.922, 6.155, 20.524], [3.496, 0.765, 23.068], [8.742, 4.267, 23.083], [10.187, 0.766, 24.602], [9.857, 2.519, 22.79], [0.833, 9.512, 24.175], [1.074, 4.422, 17.796], [8.744, 0.766, 23.08], [2.127, 0.763, 24.539], [5.972, 0.805, 20.591], [0.959, 0.863, 14.751], [2.078, 6.021, 22.589], [10.185, 7.763, 24.606], [7.33, 2.521, 22.596], [3.193, 5.997, 19.027], [3.746, 3.934, 17.128], [4.87, 6.378, 15.191], [7.718, 9.922, 17.472], [4.61, 7.267, 19.358], [5.926, 7.899, 20.358], [4.6, 0.853, 16.979], [5.56, 2.644, 18.585], [3.795, 4.047, 12.236], [6.306, 7.512, 15.624], [9.503, 1.84, 14.742], [3.316, 6.546, 14.529], [8.355, 0.969, 17.059], [2.038, 4.026, 16.437], [1.81, 2.246, 20.623], [0.119, 10.012, 15.959], [8.581, 2.374, 16.042], [7.346, 6.898, 14.321], [0.615, 3.266, 20.194], [6.729, 6.955, 17.036], [2.318, 5.296, 15.188], [8.73, 5.342, 12.739], [1.607, 2.604, 15.581], [9.343, 3.679, 16.762], [9.836, 8.474, 15.883], [8.471, 2.714, 19.02], [1.066, 10.224, 13.085]]}, "structure_after_r2SCAN": {"cell_angstrom": [10.5, 10.5, 30.0], "elements": "O O O O Si O O Si Si Si O O Si O O O O Si Si O O O O O Si Si O Si O O O O O Si Si Si O Si Si Si Si O O O O O O Si O O O O O O O O O O Si Si Si O O Si O O Si O O O Si O O O O O Hf O O Hf O O O O Hf O O O O O O O Hf O Hf O Hf O O Hf O O Hf Hf Hf Hf O Hf Hf O O Hf O O Hf O O O O O O Hf Hf O Hf O O O O O Hf Hf Hf O O Hf O Hf O O Hf O O O O O O Ge V O O O O V O V O Ge V O V O O O O O O O V O O", "tags": "101101000001100010010001011001010111111110001101100101011110111010010001211112222122122111112211122211121112211212122121211121121212222212211222111111111111111111111111111", "positions_angstrom": [[2.036, 5.681, 10.715], [8.428, 9.501, 7.54], [1.229, 2.604, 9.717], [3.546, 6.446, 12.702], [6.46, 1.243, 6.064], [6.829, 6.622, 11.666], [7.334, 5.438, 5.78], [0.918, 10.482, 6.578], [5.293, 10.36, 8.308], [8.407, 6.592, 6.239], [3.147, 2.494, 6.147], [8.014, 3.658, 10.824], [6.444, 8.008, 11.022], [2.041, 4.934, 6.117], [6.105, 4.55, 8.03], [6.341, 0.931, 7.656], [5.066, 0.076, 9.886], [0.314, 2.493, 8.39], [7.405, 8.448, 8.235], [1.708, 10.172, 10.294], [0.814, 1.424, 7.3], [8.409, 8.034, 5.408], [5.873, 8.886, 7.847], [4.57, 5.275, 10.204], [0.693, 5.272, 6.984], [4.835, 9.633, 11.176], [6.033, 2.348, 12.2], [3.574, 0.929, 6.192], [9.287, 2.164, 8.784], [5.56, 2.857, 9.79], [3.861, 0.274, 7.667], [3.612, 10.122, 12.067], [2.281, 0.068, 5.68], [0.617, 9.361, 9.39], [3.476, 5.384, 11.425], [9.309, 4.534, 11.36], [4.621, 2.767, 14.384], [0.819, 6.286, 9.805], [9.071, 1.029, 9.975], [7.263, 5.784, 12.973], [2.064, 0.048, 11.836], [7.872, 6.982, 7.731], [10.147, 10.115, 5.629], [5.003, 0.852, 5.394], [6.244, 9.34, 11.992], [0.588, 7.875, 10.011], [0.218, 3.897, 7.649], [6.806, 2.528, 10.786], [1.942, 1.698, 12.068], [9.927, 5.966, 6.214], [1.153, 6.205, 8.212], [8.169, 8.703, 15.901], [7.592, 0.254, 5.403], [6.488, 9.802, 18.371], [3.555, 4.084, 8.157], [7.517, 1.127, 10.369], [4.85, 8.092, 10.552], [6.13, 4.675, 13.229], [0.737, 2.408, 11.259], [6.264, 4.364, 6.398], [5.107, 3.423, 12.999], [9.683, 10.086, 9.611], [9.923, 5.522, 10.213], [4.898, 4.13, 9.071], [9.951, 1.43, 11.275], [6.743, 2.852, 5.949], [3.355, 4.049, 6.532], [0.143, 3.754, 11.892], [0.94, 9.397, 7.782], [4.732, 4.597, 5.843], [8.635, 9.6, 5.931], [7.479, 8.376, 9.842], [4.839, 9.25, 22.63], [4.588, 7.836, 17.851], [1.098, 7.857, 19.909], [8.847, 9.038, 18.674], [5.292, 2.434, 16.186], [7.608, 0.504, 24.39], [2.31, 9.248, 22.424], [1.068, 2.25, 24.013], [7.607, 7.506, 24.402], [8.667, 7.472, 20.745], [7.607, 3.999, 24.396], [5.164, 4.004, 24.439], [3.791, 9.39, 16.391], [5.164, 7.498, 24.441], [4.843, 2.252, 22.625], [3.215, 9.797, 18.458], [3.243, 2.163, 19.152], [8.678, 4.061, 20.829], [6.114, 3.869, 20.534], [0.343, 5.523, 19.759], [6.313, 2.251, 24.019], [10.086, 9.25, 22.633], [4.507, 3.942, 19.16], [10.433, 7.286, 17.108], [7.457, 2.245, 20.317], [5.166, 0.503, 24.441], [7.559, 5.759, 22.441], [6.311, 9.25, 24.022], [3.295, 4.114, 20.811], [8.603, 5.598, 18.715], [7.524, 9.416, 20.307], [1.062, 5.751, 24.015], [4.81, 0.646, 18.972], [2.341, 9.391, 20.238], [10.297, 7.534, 14.366], [3.725, 7.5, 22.91], [6.307, 5.751, 24.022], [1.165, 0.547, 20.283], [3.656, 0.385, 20.823], [8.972, 7.502, 22.924], [2.914, 7.802, 15.219], [7.557, 9.252, 22.437], [7.361, 5.584, 20.318], [4.842, 5.753, 22.622], [10.42, 4.004, 24.444], [5.53, 8.848, 15.551], [2.361, 7.504, 24.388], [7.129, 2.788, 15.526], [10.088, 5.754, 22.629], [9.938, 3.944, 18.665], [9.878, 7.215, 19.026], [8.673, 0.463, 20.841], [3.728, 4.002, 22.907], [3.547, 7.555, 20.671], [2.797, -0.029, 15.212], [2.314, 2.253, 22.424], [5.806, 5.579, 18.869], [2.361, 3.998, 24.381], [2.132, 5.909, 20.361], [3.73, 0.501, 22.908], [8.976, 4.003, 22.922], [10.421, 0.502, 24.442], [10.09, 2.254, 22.63], [1.066, 9.248, 24.014], [1.28, 4.186, 17.724], [8.978, 0.502, 22.919], [2.361, 0.499, 24.378], [6.196, 0.552, 20.444], [1.068, 0.675, 14.656], [2.312, 5.757, 22.428], [10.419, 7.499, 24.446], [7.563, 2.256, 22.435], [3.41, 5.75, 18.875], [3.934, 3.704, 17.016], [4.967, 6.228, 15.148], [7.89, 9.71, 17.32], [4.82, 7.022, 19.218], [6.14, 7.642, 20.222], [4.795, 0.649, 16.829], [5.78, 2.401, 18.446], [3.775, 3.959, 12.201], [6.419, 7.354, 15.552], [9.641, 1.668, 14.594], [3.407, 6.387, 14.504], [8.402, 0.799, 16.884], [2.222, 3.803, 16.348], [2.047, 2.002, 20.475], [0.229, 9.814, 15.866], [8.718, 2.209, 15.886], [7.41, 6.774, 14.224], [0.848, 3.029, 20.083], [6.896, 6.802, 16.956], [2.439, 5.116, 15.138], [8.748, 5.245, 12.685], [1.73, 2.413, 15.49], [9.522, 3.459, 16.652], [9.984, 8.259, 15.729], [8.734, 2.414, 18.898], [1.112, 10.029, 13.001]]}, "run_times": ["melt and quench of 2 cells with the learned potential PET-MAD, 64 runs (171 atoms): 2,425 to 5,981 s each on 4 vCPUs (AMD EPYC, Intel Xeon).", "r²SCAN relaxation, 128 runs (171 atoms): 120 to 1,253 s each on 16 vCPUs (AMD EPYC, Intel Xeon).", "HSE06 single point, 4 runs (171 atoms): 640 to 1,909 s each on 16 vCPUs (AMD EPYC, Intel Xeon)."]}